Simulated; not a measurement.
{"formula": "Zn3V4(PO4)6", "space_group": "P-1", "property": "orbital make-up of the electronic states", "method": {"name": "r²SCAN+U (U = 1 eV on V), with Löwdin's projections of the states", "program": "our DFT code", "known_error": "In our tests on eleven compounds of Cr to Ni, VASP's U, which acts on other orbitals than our DFT code's, gave the d states 1 to 9 points more of the valence edge, in one made the lowest empty state another band's, and moved the d states' centre up by up to 0.4 eV and the anion's p down by up to 0.6 in the five where those were compared, while another choice of orbitals often changes a share by 10 to 60% of itself."}, "notes": ["Our DFT code projects the states on free atoms' orbitals, made orthogonal by Löwdin's method, and our own script averages over energy, so counts and shares are approximate.", "A shell's centre is the mean energy of the middle 80% of its filled states, over all its element's atoms, and its marks are the means around their 10% and 90% points. Its count includes its share of the bonds, so a formally empty shell has one too.", "What a shell has below the lowest energy that is counted, as in the 2s bands of N, O and F, is left out, so its count can be short.", "In our tests against measurement (in arXiv:1505.05245 and arXiv:2007.11150), r²SCAN put the d states of Zn and Cd 1.6 to 3.2 eV too high.", "Energies are from the valence-band top, and states are counted down to −12 eV, or −17 for Zn 3d. A shell may have gaps between its marks, so its centre is a mean and needn't be a level. Weight in a distant band can pull a mark far out, and the centre too.", "The U lowers the filled states of the shell that it acts on and raises the empty ones, so these figures depend on its size.", "The shares of the highest filled and the lowest empty state are means over any states that are degenerate with them. Those within 0.3 eV can differ, since a flatter band nearby can outweigh that state.", "The rest of the states lies in shells that aren't named, such as most elements' outer s, or in no orbital, as between the atoms. Most metals' empty p shells aren't projected on, so their neighbours' counts and shares take in part of that weight.", "The remaining notes are on the crystal's structure and ground state.", "In our tests on oxides, the gap in r²SCAN with a U missed measured ones by 0.5 eV on average, and was about as often too wide as too narrow.", "r²SCAN+U can choose the wrong magnetic order, or give one to a crystal that really has none."], "caution": "The crystal's structure or ground state is in some doubt; see the notes after the results.", "values": {"filled_shells": {"Zn 3d": {"electrons_per_atom": 10.0, "centre_eV": -5.38, "lower_mark_eV": -6.8, "upper_mark_eV": -3.5}, "V 3d": {"electrons_per_atom": 3.1, "centre_eV": -2.16, "lower_mark_eV": -6.9, "upper_mark_eV": -0.1}, "P 3p": {"electrons_per_atom": 1.0, "centre_eV": -6.66, "lower_mark_eV": -8.0, "upper_mark_eV": -3.6}, "O 2p": {"electrons_per_atom": 5.1, "centre_eV": -4.44, "lower_mark_eV": -8.0, "upper_mark_eV": -2.0}}, "shares_within_0.3_eV_of_the_valence_band_top_percent": {"V 3d": 75, "O 2p": 21, "P 3p": 1, "the rest": 2}, "shares_within_0.3_eV_of_the_conduction_band_bottom_percent": {"V 3d": 84, "O 2p": 13, "P 3p": 1, "the rest": 2}, "shares_of_the_highest_filled_state_percent": {"V 3d": 74, "O 2p": 22, "P 3p": 1, "the rest": 3}, "shares_of_the_lowest_empty_state_percent": {"V 3d": 84, "O 2p": 13, "P 3p": 2, "the rest": 2}}, "structure": {"cell": {"a": 6.366, "b": 7.861, "c": 9.366, "alpha": 105.64, "beta": 108.58, "gamma": 101.09}, "sites": [["Zn", "1a", 0, 0, 0], ["Zn", "2i", 0.2831, 0.8129, 0.293], ["V", "2i", 0.0444, 0.7148, 0.5223], ["V", "2i", 0.3894, 0.4618, 0.1143], ["P", "2i", 0.0867, 0.5917, 0.8337], ["P", "2i", 0.2277, 0.1437, 0.7683], ["P", "2i", 0.3964, 0.2305, 0.3676], ["O", "2i", 0.0164, 0.1795, 0.6571], ["O", "2i", 0.0628, 0.5416, 0.6548], ["O", "2i", 0.1035, 0.7885, 0.9129], ["O", "2i", 0.1238, 0.5407, 0.1626], ["O", "2i", 0.2151, 0.9428, 0.708], ["O", "2i", 0.2286, 0.201, 0.9409], ["O", "2i", 0.2454, 0.2789, 0.4602], ["O", "2i", 0.2754, 0.0343, 0.2374], ["O", "2i", 0.3075, 0.5427, 0.9197], ["O", "2i", 0.3688, 0.762, 0.5059], ["O", "2i", 0.449, 0.3642, 0.2833], ["O", "2i", 0.4558, 0.2645, 0.7705]], "relaxed_in": "r²SCAN+U (U = 1 eV on V)", "starting_structure": "a measured one from the Crystallography Open Database"}, "ground_state": {"method": "r²SCAN+U", "program": "our DFT code", "energy_above_hull_meV_per_atom": 0, "magnetic_order": "antiferromagnetic"}, "notes_on_the_results": {"notes": ["The remaining notes are on the crystal's structure and ground state.", "The electrons with a U may settle in several states, and this is the lowest that a search found in this cell."]}, "run_times": {"this_property": ["Our DFT code, r²SCAN+U single point with density of states (74 atoms, 36 k-points, 216-point k-mesh for the density of states, spin-polarised): 9.7 min on 16 vCPUs (AMD EPYC)."]}}